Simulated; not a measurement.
{"material": "amorphous SiO₂/largely crystalline HfO₂ with an oxide layer of 50% Ce and 50% Gd", "family": "dipole layers between amorphous silica and largely crystalline hafnia", "design": {"dopant": "Ce", "codopant": "Gd", "share": 50}, "added_cations_1e14_per_cm2": {"Ce": 3.63, "Gd": 3.63}, "method": "Learned potentials made this structure. NEP89 quenched the two films, and PET-MAD relaxed them, and then, with every mass set to 25 u, melted the middle of the stack at 5000 K, held it at 3200 K for 4.5 ps, cooled it to 1400 K in 9 ps and then to 100 K, and relaxed it. r²SCAN in VASP at 420 eV (PAW, Γ point, dipole correction) then relaxed it for up to 12 steps, towards 0.12 eV/Å. Atoms tagged 0 stayed where the potentials put them, and those tagged 2 moved as one body. A threshold shift is the vacuum step of a blank, which is the same stack with a layer of HfO₂, less this stack's. The learned potential is poor for open 4f shells, so it melted Y in place of Gd, and only the DFT relaxation tells the two apart. There Gd is trivalent, with its 4f electrons held in the core, so their levels are left out of the gap. Our DFT code has no PAW file of Eu, Gd or Yb with 4f in the core, so VASP calculated these cells. The undoped ones are our DFT code's.", "check_against_measurements": "This method missed its check: for six elements, differences between mean shifts were 0.32 V off, where 0.25 was allowed and predicting no change gives 0.44. That supports a large change's direction, and not its size. The other quantities are unchecked. No measured shift was compared for Ce. Measured with Gd alone, in other stacks: about −0.35 V from a cap of unknown dose, though +0.11 V without the gate's silicon overlayer (Caraveo-Frescas et al., Applied Physics Letters, 2012).", "limits": "There is no silicon channel, gate metal or fixed charge, and the layer was put at the interface by hand. The potentials have no explicit long-range electrostatics. PET-MAD's energies favour large dipoles more than r²SCAN's do, so it probably exaggerates differences between layers. The slab's free faces can set its gap. The melt's height is fixed by an assumed volume for each oxide, which the added thickness mostly repeats.", "note": "This is one small glass. Its step scatters from glass to glass by 0.6 to 1.2 V, depending on the layer, so only the mean of many is a prediction. A state's shares are of its weight inside VASP's PAW spheres, and another division would give other shares.", "zero_of_the_shifts": "The blank only adds HfO₂ to HfO₂, which should shift nothing, yet its vacuum step lies 0.26 ± 0.05 V from that of the stack with no layer, for an unknown cause. So the zero of these shifts is unsure by about that much, and those from the blank were mostly more negative than the measured ones.", "threshold_shift_of_all_cells_V": {"mean": -0.372, "standard_error": 0.061, "cells": 125, "mean_from_the_stack_with_no_layer": -0.116}, "r2SCAN": {"vacuum_step_hafnia_less_silica_eV": -1.758, "slab_gap_eV": 1.507, "highest_filled_state_shares": {"Si": 0.01, "O": 0.94, "Hf": 0.0, "Ce": 0.0, "Gd": 0.04}, "lowest_empty_state_shares": {"Si": 0.0, "O": 0.02, "Hf": 0.01, "Ce": 0.98, "Gd": 0.0}, "threshold_shift_V": -0.037, "largest_force_left_eV_per_angstrom": 0.361, "dopants": {"Ce": {"effective_coordination_number": 5.42, "oxygen_bond_angstrom": 2.232, "share_of_its_oxygens_on_Si": 0.41, "share_of_its_oxygens_on_Hf": 0.59}, "Gd": {"effective_coordination_number": 5.66, "oxygen_bond_angstrom": 2.31, "share_of_its_oxygens_on_Si": 0.42, "share_of_its_oxygens_on_Hf": 0.53}}, "Si_O_Si_bridges": 42, "oxygens_on_one_Si": 12, "O_O_bonds": 0}, "structure_from_the_learned_potentials": {"cell_angstrom": [10.5, 10.5, 29.0], "elements": "Si O O Si O O Si O O O O O O O O O O O Si Si O Si O O O O Si Si O O Si O O Si Si O Si O Si Si O O O O Si Si O O O O O O O Si Si O O O Si Si Si O O Si O O O Si O O O Si O O O O Hf O O O O Hf O O O O Hf O O O O O O Hf O Hf O O Hf O O O O Hf Hf Hf Hf Hf O Hf Hf Hf Hf O Hf Hf Hf O Hf O O O O Hf O Hf O O O O O O O O O O Hf O O Hf O Hf O O O Ce O O Ce O O O O O Gd Ce O O O O Gd Gd Ce O Gd O", "tags": "0010011010001101100100001001101110110010011110000110110111001001011101011112112111121122221212222122122211212111212211221112211122121222112221121111111111111111111111", "positions_angstrom": [[9.808, 4.388, 5.923], [6.827, 3.411, 7.717], [10.333, 7.378, 11.8], [0.954, 9.727, 6.37], [6.502, 7.398, 5.374], [5.08, 6.617, 9.647], [3.018, 4.518, 9.14], [2.878, 5.903, 8.279], [8.546, 7.48, 9.732], [0.759, 0.532, 5.385], [5.803, 4.938, 5.926], [9.678, 7.114, 7.378], [5.543, 5.699, 12.252], [6.506, 3.699, 16.129], [9.866, 4.404, 7.538], [3.33, 8.408, 9.298], [0.954, 1.517, 10.82], [4.779, 7.23, 7.211], [6.358, 0.833, 6.358], [7.741, 1.475, 12.927], [8.28, 4.0, 5.529], [10.03, 7.358, 5.815], [0.396, 3.266, 5.43], [7.738, 0.859, 7.257], [6.18, 4.253, 10.168], [0.888, 8.255, 5.689], [6.811, 3.658, 6.12], [9.349, 6.504, 10.814], [9.648, 3.127, 9.872], [4.859, 0.7, 7.074], [10.468, 4.247, 9.039], [5.285, 5.804, 17.832], [3.725, 1.629, 11.383], [3.263, 0.778, 7.509], [5.797, 3.226, 8.977], [3.571, 4.85, 10.685], [3.914, 7.117, 8.554], [10.159, 9.804, 7.392], [5.211, 0.988, 11.002], [6.037, 6.415, 6.57], [4.265, 3.652, 8.536], [9.074, 6.902, 14.09], [5.792, 1.732, 9.649], [1.567, 3.83, 9.069], [2.439, 0.916, 10.62], [0.844, 1.93, 6.235], [7.196, 6.24, 7.728], [6.655, 10.052, 5.377], [10.175, 5.834, 5.248], [3.028, 6.55, 17.864], [10.339, 5.623, 9.858], [2.39, 1.992, 6.798], [2.356, 9.899, 11.172], [0.593, 3.137, 16.298], [7.415, 8.677, 5.772], [7.66, 2.893, 13.755], [8.352, 5.642, 11.7], [2.977, 0.935, 9.083], [9.21, 0.554, 7.904], [8.287, 7.394, 8.146], [9.847, 1.672, 10.542], [6.299, 2.237, 5.514], [8.869, 8.301, 5.127], [3.599, 8.887, 10.866], [10.222, 1.77, 7.435], [6.302, 1.223, 12.179], [2.983, 1.161, 15.143], [5.188, 5.413, 10.714], [7.6, 8.695, 7.414], [9.216, 0.564, 9.518], [2.43, 9.941, 7.038], [0.01, 7.37, 13.428], [8.028, 5.504, 18.269], [4.124, 4.13, 14.096], [4.493, 3.096, 17.882], [6.236, 9.11, 23.862], [6.381, 4.144, 18.074], [2.725, 8.106, 20.008], [2.737, 9.112, 23.864], [0.087, 1.79, 15.582], [8.131, 0.45, 18.112], [9.654, 9.448, 18.493], [6.226, 2.887, 19.765], [4.482, 6.707, 21.859], [0.792, 2.89, 17.972], [3.646, 6.86, 15.187], [4.48, 2.709, 23.435], [9.734, 6.671, 23.82], [0.984, 9.432, 22.05], [2.734, 3.858, 23.873], [4.307, 0.399, 18.179], [6.231, 1.416, 23.806], [1.002, 0.223, 18.192], [2.734, 0.047, 22.33], [0.976, 1.461, 21.85], [6.236, 0.047, 22.333], [4.48, 1.456, 21.85], [7.988, 0.336, 14.081], [9.735, 0.051, 22.336], [9.736, 9.114, 23.868], [9.739, 5.53, 20.223], [4.485, 9.43, 22.044], [7.984, 1.46, 21.854], [4.486, 7.963, 23.44], [0.971, 1.594, 19.709], [7.993, 1.673, 19.754], [0.981, 2.709, 23.44], [5.208, 7.21, 16.354], [6.229, 3.858, 23.863], [1.004, 6.92, 19.721], [8.045, 6.858, 19.768], [9.667, 4.286, 18.529], [7.987, 7.963, 23.441], [6.185, 5.959, 20.218], [6.232, 5.298, 22.339], [2.733, 5.298, 22.346], [4.346, 6.84, 19.614], [9.574, 9.35, 16.449], [0.985, 7.965, 23.445], [9.732, 1.419, 23.811], [9.764, 4.065, 16.348], [9.77, 8.012, 19.992], [2.038, 3.846, 16.031], [9.734, 5.301, 22.347], [7.987, 6.709, 21.858], [2.737, 9.469, 18.464], [9.723, 0.279, 20.174], [6.241, 0.328, 20.069], [7.985, 4.183, 22.053], [7.988, 9.432, 22.048], [2.765, 5.516, 20.19], [2.734, 6.67, 23.816], [4.827, 8.416, 18.41], [2.73, 1.416, 23.801], [0.983, 4.185, 22.058], [6.237, 6.668, 23.811], [6.222, 10.008, 17.951], [0.883, 8.218, 18.163], [4.479, 4.18, 22.048], [7.982, 2.712, 23.44], [9.731, 3.86, 23.872], [4.464, 1.715, 19.696], [2.703, 0.308, 20.197], [0.98, 6.712, 21.862], [8.11, 2.95, 18.083], [2.723, 4.355, 18.202], [2.694, 2.789, 19.797], [6.565, 6.688, 15.046], [8.029, 2.024, 15.96], [9.001, 1.52, 11.901], [9.757, 2.814, 19.983], [0.312, 8.832, 14.082], [6.274, 8.935, 16.253], [0.724, 5.577, 18.13], [8.122, 8.714, 14.992], [4.363, 2.478, 15.46], [3.578, 7.693, 11.941], [1.226, 6.397, 13.968], [2.556, 9.068, 16.462], [7.659, 8.495, 18.672], [1.632, 7.071, 16.262], [7.404, 5.267, 13.556], [3.397, 5.897, 13.243], [4.941, 9.876, 10.837], [1.096, 10.347, 15.454], [6.238, 1.069, 16.426]]}, "structure_after_r2SCAN": {"cell_angstrom": [10.5, 10.5, 29.0], "elements": "Si O O Si O O Si O O O O O O O O O O O Si Si O Si O O O O Si Si O O Si O O Si Si O Si O Si Si O O O O Si Si O O O O O O O Si Si O O O Si Si Si O O Si O O O Si O O O Si O O O O Hf O O O O Hf O O O O Hf O O O O O O Hf O Hf O O Hf O O O O Hf Hf Hf Hf Hf O Hf Hf Hf Hf O Hf Hf Hf O Hf O O O O Hf O Hf O O O O O O O O O O Hf O O Hf O Hf O O O Ce O O Ce O O O O O Gd Ce O O O O Gd Gd Ce O Gd O", "tags": "0010011010001101100100001001101110110010011110000110110111001001011101011112112111121122221212222122122211212111212211221112211122121222112221121111111111111111111111", "positions_angstrom": [[9.808, 4.388, 5.923], [6.827, 3.411, 7.717], [10.22, 7.652, 11.648], [0.954, 9.727, 6.37], [6.502, 7.398, 5.374], [5.068, 6.633, 9.642], [3.017, 4.521, 9.135], [2.878, 5.903, 8.279], [8.458, 7.511, 9.724], [0.759, 0.532, 5.385], [5.803, 4.938, 5.926], [9.678, 7.114, 7.378], [5.491, 5.841, 12.241], [6.529, 4.319, 15.653], [9.866, 4.404, 7.538], [3.323, 8.444, 9.234], [0.9, 1.581, 10.824], [4.779, 7.23, 7.211], [6.358, 0.833, 6.358], [7.635, 1.73, 12.78], [8.28, 4.0, 5.529], [10.03, 7.358, 5.815], [0.396, 3.266, 5.43], [7.738, 0.859, 7.257], [6.168, 4.278, 10.177], [0.888, 8.255, 5.689], [6.811, 3.658, 6.12], [9.292, 6.588, 10.802], [9.607, 3.18, 9.826], [4.859, 0.7, 7.074], [10.454, 4.309, 9.042], [5.054, 6.41, 17.507], [3.649, 1.702, 11.346], [3.263, 0.778, 7.509], [5.799, 3.254, 8.973], [3.568, 4.87, 10.68], [3.914, 7.117, 8.554], [10.159, 9.804, 7.392], [5.129, 1.058, 10.954], [6.037, 6.415, 6.57], [4.265, 3.652, 8.536], [8.901, 7.392, 13.968], [5.76, 1.754, 9.614], [1.547, 3.867, 9.1], [2.373, 0.975, 10.586], [0.844, 1.93, 6.235], [7.196, 6.24, 7.728], [6.655, 10.052, 5.377], [10.175, 5.834, 5.248], [2.927, 7.335, 17.418], [10.301, 5.678, 9.879], [2.39, 1.992, 6.798], [2.29, 9.951, 11.114], [0.465, 3.832, 15.824], [7.415, 8.677, 5.772], [7.562, 3.187, 13.507], [8.366, 5.752, 11.779], [2.956, 0.964, 9.073], [9.21, 0.554, 7.904], [8.287, 7.394, 8.146], [9.807, 1.733, 10.487], [6.299, 2.237, 5.514], [8.869, 8.301, 5.127], [3.54, 8.96, 10.784], [10.222, 1.77, 7.435], [6.182, 1.36, 12.144], [2.741, 1.7, 14.799], [5.187, 5.45, 10.728], [7.6, 8.695, 7.414], [9.205, 0.574, 9.514], [2.43, 9.941, 7.038], [-0.134, 7.662, 13.26], [7.895, 6.192, 17.792], [4.114, 4.359, 13.907], [4.411, 3.764, 17.401], [6.106, 9.874, 23.37], [6.284, 4.828, 17.546], [2.57, 8.805, 19.59], [2.608, 9.877, 23.372], [-0.036, 2.443, 15.165], [8.017, 1.132, 17.708], [9.543, 10.15, 18.091], [6.108, 3.604, 19.263], [4.352, 7.471, 21.368], [0.659, 3.608, 17.497], [3.416, 7.278, 14.804], [4.35, 3.474, 22.944], [9.604, 7.435, 23.329], [0.854, 10.196, 21.559], [2.604, 4.622, 23.382], [4.169, 1.101, 17.714], [6.102, 2.181, 23.315], [0.898, 0.932, 17.692], [2.604, 0.811, 21.838], [0.846, 2.226, 21.359], [6.106, 0.812, 21.842], [4.35, 2.221, 21.358], [7.916, 0.707, 14.011], [9.605, 0.815, 21.845], [9.606, 9.879, 23.377], [9.604, 6.252, 19.733], [4.355, 10.194, 21.553], [7.854, 2.225, 21.363], [4.356, 8.728, 22.948], [0.864, 2.322, 19.215], [7.882, 2.409, 19.298], [0.852, 3.473, 22.949], [4.792, 7.914, 16.081], [6.099, 4.622, 23.372], [0.878, 7.633, 19.26], [7.912, 7.551, 19.284], [9.554, 5.0, 18.063], [7.857, 8.728, 22.949], [6.083, 6.715, 19.781], [6.102, 6.062, 21.848], [2.603, 6.063, 21.854], [4.209, 7.526, 19.23], [9.431, 9.988, 16.095], [0.855, 8.73, 22.954], [9.602, 2.183, 23.319], [9.613, 4.74, 15.866], [9.624, 8.714, 19.528], [1.898, 4.552, 15.555], [9.604, 6.065, 21.855], [7.858, 7.474, 21.367], [2.622, 10.14, 18.053], [9.625, 1.022, 19.704], [6.104, 1.062, 19.607], [7.855, 4.948, 21.562], [7.858, 10.196, 21.556], [2.624, 6.222, 19.711], [2.604, 7.434, 23.325], [4.702, 9.116, 18.108], [2.6, 2.18, 23.31], [0.853, 4.949, 21.567], [6.107, 7.432, 23.319], [6.078, 10.659, 17.574], [0.779, 8.964, 17.748], [4.35, 4.945, 21.557], [7.852, 3.476, 22.949], [9.602, 4.624, 23.381], [4.343, 2.446, 19.212], [2.573, 1.044, 19.72], [0.85, 7.476, 21.371], [8.025, 3.648, 17.662], [2.648, 5.091, 17.665], [2.578, 3.512, 19.251], [6.3, 7.229, 15.004], [8.052, 2.534, 15.654], [8.912, 1.635, 11.811], [9.662, 3.545, 19.517], [0.449, 9.024, 13.98], [5.871, 9.616, 15.868], [0.614, 6.297, 17.657], [7.822, 9.124, 14.873], [4.332, 2.755, 15.209], [3.501, 7.747, 11.825], [0.976, 6.547, 13.727], [2.595, 9.653, 16.076], [7.536, 9.166, 18.153], [1.403, 7.696, 15.791], [7.273, 5.598, 13.673], [3.146, 6.012, 13.07], [4.881, 9.944, 10.818], [0.957, 10.908, 15.133], [6.152, 1.679, 16.099]]}, "run_times": ["melt and quench of 2 cells with the learned potential PET-MAD, 64 runs (166 atoms): 2,301 to 6,951 s each on 4 vCPUs (AMD EPYC, Intel Xeon).", "r²SCAN relaxation in VASP, 128 runs (166 atoms): 1,410 to 22,341 s each on 16 vCPUs (AMD EPYC, Intel Xeon).", "HSE06 single point in VASP, 4 runs (166 atoms): 1,555 to 2,785 s each on 16 vCPUs (AMD EPYC, Intel Xeon)."]}